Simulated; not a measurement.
{"formula": "Nb2NiGe2", "space_group": "C2/m", "property": "plasma frequency and Fermi velocity", "method": {"name": "r²SCAN", "program": "The DFT code and BoltzTraP2 26.3.1", "known_error": "In our tests on 28 metals, its plasma frequencies missed the measured ones by 13% in the median and were mostly too high, most of all in the magnets Fe and FeSn, at 1.7 and 2.6 times the measured."}, "notes": ["The sums over the Fermi surface are at 300 K, without spin–orbit coupling. The plasma frequency is Drude's, unscreened. All electrons are taken to have one mean free path λ, which isn't calculated. Correlations that make electrons heavier are left out."], "caution": "Some of these results are doubtful; see the notes after them.", "structure": {"cell": {"a": 9.736, "b": 3.77, "c": 9.326, "beta": 117.89}, "sites": [["Nb", "4i", 0.0161, 0, 0.177], ["Nb", "4i", 0.193, 0, 0.6066], ["Ni", "4i", 0.2942, 0, 0.1587], ["Ge", "4i", 0.3495, 0, 0.937], ["Ge", "4i", 0.4685, 0, 0.6145]], "relaxed_in": "r²SCAN", "starting_structure": "a calculated one from the Open Quantum Materials Database"}, "values": {"plasma_frequency_eV": 2.15, "rms_fermi_velocity_1e5_m_per_s": 3.75, "resistivity_times_mean_free_path_1e-16_ohm_m2": 42.0, "lowest_plasma_frequency_eV": 2.08, "highest_plasma_frequency_eV": 2.26, "resistivity_times_mean_free_path_along_best_axis_1e-16_ohm_m2": 39.1, "resistivity_times_mean_free_path_along_worst_axis_1e-16_ohm_m2": 44.9}, "ground_state": {"method": "r²SCAN", "program": "dft", "energy_above_hull_meV_per_atom": 34, "magnetic_order": "none"}, "notes_on_the_results": {"notes": ["The plasma frequency is 2.26 eV at 16° from c, 2.10 at 16° from the normal to the bc plane and 2.08 along b, with a root mean square of 2.15. On their own k-mesh, these sums have 0.19 states per eV and atom at the Fermi level.", "The resistivity times λ is 39.1 × 10⁻¹⁶ Ω m² at 9° from c, 42.5 along b and 44.9 at 9° from the normal to the bc plane, with a harmonic mean of 42.0.", "A check of the slopes at some points suggests that the interpolation makes the plasma frequency about 3% too low."]}, "run_times": {"this_property": ["r²SCAN single point with band energies, 15 runs (10 atoms, 384 k-points): from 12 s (bands at 134 k-points) to 38 s (bands at 1,364 k-points) on 16 vCPUs (AMD EPYC), summing to 6.7 min.", "BoltzTraP2, band interpolation and Boltzmann transport, 4 runs (10 atoms, 7 bands): from 3 s (134 irreducible k-points) to 41 s (2,769 irreducible k-points) on 4 vCPUs (AMD EPYC), summing to 52 s.", "BoltzTraP2, band interpolation and Boltzmann transport (10 atoms, 7 bands, 8,186 irreducible k-points): 2.8 min on 32 vCPUs (AMD EPYC).", "Together these used 3.3 vCPU-hours."]}}